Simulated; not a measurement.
{"formula": "YRuSn2", "space_group": "Cmcm", "property": "plasma frequency and Fermi velocity", "method": {"name": "r²SCAN", "program": "The DFT code and BoltzTraP2 26.3.1", "known_error": "In our tests on 28 metals, its plasma frequencies missed the measured ones by 13% in the median and were mostly too high, most of all in the magnets Fe and FeSn, at 1.7 and 2.6 times the measured."}, "notes": ["BoltzTraP2 interpolated the bands from 505 irreducible k-points. The sums over the Fermi surface are at 300 K, without spin–orbit coupling. The plasma frequency is Drude's, unscreened. All electrons are taken to have one mean free path λ, which isn't calculated. Correlations that make electrons heavier are left out."], "values": {"plasma_frequency_eV": 3.44, "rms_fermi_velocity_1e5_m_per_s": 5.11, "resistivity_times_mean_free_path_1e-16_ohm_m2": 22.5, "lowest_plasma_frequency_eV": 2.38, "highest_plasma_frequency_eV": 4.59, "resistivity_times_mean_free_path_along_best_axis_1e-16_ohm_m2": 13.5, "resistivity_times_mean_free_path_along_worst_axis_1e-16_ohm_m2": 38.4}, "structure": {"cell": {"a": 4.343, "b": 10.73, "c": 7.426}, "sites": [["Y", "4c", 0, 0.0715, 0.25], ["Ru", "4c", 0, 0.7903, 0.25], ["Sn", "8f", 0, 0.3584, 0.0464]], "relaxed_in": "r²SCAN", "starting_structure": "a calculated one from the Open Quantum Materials Database"}, "ground_state": {"method": "r²SCAN", "program": "dft", "energy_above_hull_meV_per_atom": 0, "magnetic_order": "none"}, "notes_on_the_results": {"notes": ["The plasma frequency is 4.59 eV along a, 2.97 along b and 2.38 along c, with a root mean square of 3.44. On their own k-mesh, these sums have 0.38 states per eV and atom at the Fermi level.", "The resistivity times λ is 13.5 × 10⁻¹⁶ Ω m² along a, 30.3 along b and 38.4 along c, with a harmonic mean of 22.5."]}, "run_times": {"this_property": ["r²SCAN single point with band energies (8 atoms, 300 k-points, bands at 90 k-points): 25 s on 4 vCPUs (AMD EPYC).", "r²SCAN single point with band energies, 4 runs (8 atoms, 300 k-points): from 11 s (bands at 228 k-points) to 17 s (bands at 505 k-points) on 16 vCPUs (AMD EPYC), summing to 56 s.", "BoltzTraP2, band interpolation and Boltzmann transport, 3 runs (8 atoms, 5 bands): from 4 s (90 irreducible k-points) to 5 s (505 irreducible k-points) on 4 vCPUs (AMD EPYC), summing to 13 s.", "Together these used 17 vCPU-minutes."]}}